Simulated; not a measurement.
{"formula": "FrIF2", "space_group": "R-3m", "property": "refractive index and optical absorption", "method": {"name": "r²SCAN with spin–orbit coupling, by independent particles, with the shift that would give HSE06's gap without the coupling, and without excitons, local fields or phonons", "program": "dft", "known_error": "In our tests it missed 15 measured gaps of compounds of Tl, Pb or Bi by 0.4 eV on average, mostly too low, and eight refractive indices were 4% too high."}, "notes": ["Each transition is smeared by 0.1 eV, which limits how well an onset is placed.", "Local fields, which are strong in a molecule or a molecular ion, would lower the index most along its bonds, and can halve the birefringence.", "The onsets share the error of HSE06's gap. In our tests on 150 semiconductors to which it gave 1 to 4 eV, HSE06 missed the measured gap by 0.3 eV on average, and was up to about 1 eV too narrow in ionic ones.", "The remaining notes are on the crystal's structure and ground state.", "Nearly all the compounds of Fr from which the hull is built are copies of like elements' compounds, so a missing competing phase is likelier than usual.", "The gap of a halide in r²SCAN is typically 25 to 35% too narrow, by our tests.", "With spin–orbit coupling a gap in r²SCAN is usually too narrow, so it needn't be nearer the real one than the gap without."], "structure": {"cell": {"a": 5.124, "c": 18.383}, "sites": [["Fr", "3a", 0, 0, 0], ["I", "3b", 0, 0, 0.5], ["F", "6c", 0, 0, 0.3856]], "relaxed_in": "r²SCAN", "starting_structure": "a guess, made by putting other elements into another crystal's structure, with its cell estimated from like compounds, by learned potentials and a fit to DFT's volumes"}, "values": {"refractive_index_at_long_wavelengths": 1.59, "electronic_permittivity": 2.53, "refractive_index_at_589_nm": 1.61, "refractive_index_at_589_nm_by_polarisation": {"across c": 1.54, "along c": 1.75}, "birefringence_at_long_wavelengths": 0.197, "birefringence_at_589_nm": 0.212, "abbe_number": 37, "onset_of_direct_absorption_at_1_per_μm_eV": 5.71, "onset_above_band_gap_eV": 2.04, "onset_of_direct_absorption_at_10_per_μm_eV": 6.6, "direct_absorption_at_589_nm_per_μm": 0, "efficiency_of_an_ideal_solar_cell_0.5_μm_thick_by_direct_absorption_percent": 0.0}, "ground_state": {"method": "r²SCAN", "program": "dft", "energy_above_hull_meV_per_atom": 0, "magnetic_order": "none"}, "notes_on_the_results": {"notes": ["Every transition is moved up by 0.90 eV, which without the coupling would make the least direct gap 3.97 eV, as in HSE06. The coupling narrows r²SCAN's least direct gap by 0.27 eV, to 2.79 eV, which the shift makes 3.70 eV. It narrows r²SCAN's band gap by 0.26 eV, and the same change turns the 3.93 eV in HSE06 into 3.67 eV.", "Direct absorption that is under 1 per μm, but can still matter in a thick piece, begins at the least direct gap of 3.70 eV.", "Some polarisation reaches 1 per μm at 5.59 eV, and at 6.50 eV all of them do, a spread of 0.91 eV. By axis, it is first reached at 5.59 eV across c and 6.50 eV along c.", "Up to 11 eV, the mean ε₂, smoothed by 0.1 eV, has peaks of 6.9 at 7.2 eV and 1.6 at 8.8 eV.", "Without the coupling, by the same functional and shift, absorption would reach 1 per μm at 5.88 eV, which is 1.95 eV above its band gap of 3.93 eV; the spread between polarisations would be 0.71 eV; the index at 589 nm would be 1.61; the Abbe number would be 37.7; a film's efficiency would be 0.0%."]}, "run_times": {"this_property": ["r²SCAN single point (4 atoms, 108 k-points): 6 s on 4 vCPUs (Intel Xeon).", "HSE06 single point with band energies (4 atoms, 49 k-points, bands at 3 k-points): 10 s on 16 vCPUs (Intel Xeon).", "r²SCAN+SOC single point with band energies (4 atoms, 108 k-points, with a search for the band edges over many further k-points): 25 s on 16 vCPUs (Intel Xeon).", "r²SCAN+SOC single point with independent-particle optics (4 atoms, 196 k-points, 24,500-point k-mesh for the optics, 50 empty bands): 29 min on 32 vCPUs (Intel Xeon).", "r²SCAN single point with independent-particle optics (4 atoms, 196 k-points, 24,500-point k-mesh for the optics, 25 empty bands): 3.0 min on 16 vCPUs (Intel Xeon).", "r²SCAN single point with independent-particle optics (4 atoms, 196 k-points, 25 empty bands, k·p interpolation between the k-points): 3.2 min on 4 vCPUs (Intel Xeon).", "Together these used 17 vCPU-hours."]}}